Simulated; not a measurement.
{"material": "amorphous Nb₄₀Ti₃₈La₂₂ oxide", "family": "optical oxide films and glasses", "design": {"base": "Ti", "second": "La", "second_percent": 22, "third": "Nb", "third_percent": 40, "fourth": null, "fourth_percent": 0}, "nominal_atomic_percent": {"La": 7.12, "Nb": 12.94, "O": 67.64, "Ti": 12.3}, "method": "One cell of this glass, which learned potentials quenched from the melt and DFT then relaxed. One cell's values scatter about the glass's. Springs kept the hot anions from pairing. So fast a quench leaves more disorder than a real glass has, and the composition may really crystallise or unmix. VASP then calculated the cells in r²SCAN+rVV10 at one k-point, without spin. A cell counts as relaxed if no force is over 0.15 eV/Å. A learned potential proposes how the ions follow a strain or a field, and directions in which it slides are pinned. That can leave one cell's modulus a fifth too high. The moduli are Voigt's averages, an upper bound. Neighbours are counted within 1.32 times the cation's usual distance to its three nearest anions, and their means are over the cations. The mean bond length averages each kind of bond's median. The formation energy is from the elements' crystals and molecules, whose runs had their own cutoff and k-meshes, with no correction. The electrons' responses are plain r²SCAN's. The spectrum is of independent electrons on a finer mesh, with the empty bands raised by HSE06's shift. Tauc's line is fitted where α is 30,000 to 200,000 per cm, and no gap is given where it ends well below the cells' lowest transitions. The index is at 633 nm, from ε∞ in a finite field, with that spectrum's dispersion.", "check_against_measurements": {"summary": "Against measurements on dense films and bulk glasses of oxides and oxynitrides, this method's mean error, and its root-mean-square error in a change, were: density 1% low and 5% (45 cases); Young's modulus 18% low and 21% (29 cases); index 1% high and 3% (34 cases); dielectric constant κ 3% low and 37% (76 cases); Tauc gap 13% low and 23% (31 cases, and 1 with no value). Over amorphous materials of all sorts, they were 1% high and 2% for 50 bond lengths, and 1% high and 13% for 53 coordination numbers. No formation energy or thermal conductivity was compared.", "properties": {"density": {"bar": "met", "least_change_taken_as_resolved": "12%"}, "Young's modulus": {"bar": "missed, with an error in a change of 21% (23% among films), against a bar of 11% and 64% for predicting no change", "least_change_taken_as_resolved": "26%"}, "refractive index": {"bar": "missed, with an error in a change of 4.1% among films, against a bar of 3.5% and 19% for predicting no change", "least_change_taken_as_resolved": "7%"}, "dielectric constant κ": {"bar": "missed, with an error in a change of 37% (45% among films), against a bar of 15% and 90% for predicting no change", "least_change_taken_as_resolved": "57%"}, "Tauc gap": {"bar": "missed, with an error in a change of 23%, against a bar of 9% and 39% for predicting no change", "least_change_taken_as_resolved": "26%"}, "mean bond length": {"bar": "missed, with an error in a change of 2.7% among films, against a bar of 2% and 22% for predicting no change", "least_change_taken_as_resolved": "4%"}, "mean coordination number": {"bar": "missed, with an error in a change of 13% (15% among films), against a bar of 10% and 69% for predicting no change", "least_change_taken_as_resolved": "17%"}}}, "atoms_in_the_cell": {"La": 7, "Nb": 13, "O": 67, "Ti": 12}, "density_g_per_cm3": 4.936, "youngs_modulus_gpa": 105.171, "mean_coordination": 6.188, "mean_bond_length_angstrom": 2.115, "formation_energy_ev_per_atom": -3.251, "static_dielectric_constant": 25.582, "refractive_index": 2.256, "tauc_gap_ev": 4.315, "bulk_modulus_gpa": 88.594, "shear_modulus_gpa": 40.383, "electronic_dielectric_constant": 4.843, "hse06_gap_between_levels_at_gamma_ev": 4.286, "failures": [], "structure_from_the_learned_potential": {"cubic_cell_side_angstrom": 10.897, "positions_angstrom": {"La": [[4.489, 2.977, 5.677], [5.564, 6.665, 0.553], [7.451, 4.672, 4.299], [10.466, 1.387, 5.318], [3.288, 10.583, 3.204], [10.805, 3.93, 8.514], [10.086, 9.676, 2.629]], "Nb": [[0.221, 4.527, 3.745], [2.467, 7.254, 2.626], [10.659, 7.347, 0.255], [5.793, 2.006, 10.732], [0.759, 1.916, 1.064], [1.256, 9.17, 5.711], [7.164, 4.407, 8.203], [6.674, 7.836, 3.993], [6.789, 10.27, 1.755], [8.872, 4.575, 0.567], [3.711, 3.403, 2.438], [5.076, 6.538, 6.929], [8.186, 8.906, 8.793]], "O": [[2.303, 8.403, 4.134], [6.082, 3.597, 9.849], [6.652, 6.404, 2.829], [5.092, 8.382, 7.507], [7.929, 7.062, 5.086], [3.375, 2.013, 3.67], [0.887, 3.286, 4.964], [10.536, 5.435, 10.57], [2.703, 8.916, 1.558], [8.579, 10.181, 0.736], [3.953, 8.568, 10.129], [5.723, 10.717, 10.825], [8.182, 0.547, 5.916], [1.682, 3.522, 2.052], [8.251, 0.548, 3.271], [0.784, 10.515, 4.288], [7.735, 3.829, 2.001], [3.175, 10.245, 5.677], [4.291, 10.746, 8.221], [1.563, 6.506, 1.016], [3.705, 2.59, 7.713], [2.011, 5.235, 9.295], [1.103, 3.176, 10.504], [5.205, 7.013, 5.136], [7.468, 1.423, 9.59], [9.713, 1.794, 7.725], [9.362, 7.934, 9.927], [0.358, 10.421, 6.932], [5.144, 2.618, 1.515], [9.24, 10.563, 8.94], [1.561, 5.809, 3.651], [9.985, 7.433, 1.919], [10.755, 0.844, 10.487], [3.367, 5.932, 7.166], [3.978, 1.724, 10.239], [5.671, 0.235, 3.004], [0.442, 9.165, 0.558], [6.893, 10.258, 8.073], [9.9, 5.49, 4.822], [3.616, 4.687, 0.73], [7.847, 9.053, 3.048], [6.671, 8.346, 9.827], [2.116, 0.785, 1.345], [1.289, 1.794, 8.175], [9.228, 3.037, 4.054], [0.241, 6.129, 7.364], [4.506, 4.405, 3.686], [10.184, 4.608, 2.083], [9.421, 2.516, 0.649], [10.539, 1.388, 2.532], [1.89, 10.543, 9.409], [7.308, 1.361, 1.111], [1.344, 7.763, 9.592], [8.637, 5.155, 7.163], [6.559, 2.45, 4.386], [7.78, 5.982, 0.377], [4.116, 6.727, 2.477], [6.105, 5.968, 8.595], [7.052, 2.668, 7.398], [5.726, 8.755, 1.749], [6.018, 4.808, 6.403], [2.107, 8.227, 7.084], [8.619, 4.047, 9.515], [8.638, 7.952, 7.323], [5.919, 9.505, 4.976], [10.672, 8.052, 5.43], [5.403, 0.834, 5.971]], "Ti": [[5.276, 9.573, 9.375], [4.795, 10.029, 6.405], [9.575, 6.67, 6.252], [3.147, 1.289, 8.696], [7.965, 1.064, 7.691], [1.917, 4.799, 0.178], [8.673, 2.211, 2.489], [0.274, 0.371, 8.617], [8.812, 0.854, 10.683], [1.813, 6.695, 8.083], [2.147, 9.127, 10.569], [6.755, 0.702, 4.632]]}}, "structure_relaxed_by_dft": {"cubic_cell_side_angstrom": 10.878, "positions_angstrom": {"La": [[4.416, 2.859, 5.678], [5.584, 6.595, 0.416], [7.362, 4.754, 4.313], [10.417, 1.43, 5.338], [3.264, 10.559, 3.222], [0.003, 3.971, 8.447], [9.973, 9.496, 2.859]], "Nb": [[0.257, 4.501, 3.743], [2.553, 7.243, 2.688], [10.661, 7.369, 0.336], [5.836, 2.04, 10.725], [0.805, 1.944, 1.081], [1.149, 9.238, 5.748], [7.2, 4.37, 8.107], [6.21, 7.781, 3.643], [6.806, 10.304, 1.81], [8.928, 4.55, 0.485], [3.795, 3.46, 2.444], [5.105, 6.446, 6.951], [8.181, 8.854, 8.821]], "O": [[2.101, 8.404, 4.063], [6.115, 3.63, 9.864], [6.699, 6.325, 2.623], [5.083, 8.334, 7.324], [7.922, 7.153, 4.87], [3.44, 2.017, 3.616], [0.938, 3.258, 4.958], [10.58, 5.444, 10.585], [2.849, 8.85, 1.541], [8.589, 10.123, 0.869], [3.958, 8.583, 10.048], [5.76, 10.677, 10.858], [8.177, 0.514, 5.955], [1.802, 3.478, 2.018], [8.303, 0.609, 3.308], [0.682, 10.55, 4.292], [7.799, 3.87, 1.986], [2.88, 10.44, 5.703], [4.259, 10.695, 8.162], [1.585, 6.536, 1.067], [3.738, 2.566, 7.752], [2.094, 5.301, 9.342], [1.151, 3.202, 10.474], [5.531, 6.67, 5.127], [7.488, 1.424, 9.636], [9.732, 1.783, 7.754], [9.398, 7.968, 9.947], [0.23, 10.354, 6.986], [5.234, 2.698, 1.528], [9.216, 10.548, 8.998], [1.684, 5.717, 3.602], [9.829, 7.322, 1.941], [10.76, 0.831, 10.493], [3.365, 5.942, 7.128], [4.036, 1.68, 10.243], [5.699, 0.284, 3.05], [0.488, 9.109, 0.765], [6.889, 10.242, 8.161], [9.954, 5.525, 4.743], [3.664, 4.859, 0.848], [7.593, 9.145, 3.293], [6.635, 8.3, 9.798], [2.12, 0.75, 1.296], [1.32, 1.779, 8.136], [9.218, 3.086, 4.097], [0.324, 6.114, 7.385], [4.569, 4.41, 3.755], [10.286, 4.415, 2.035], [9.425, 2.511, 0.586], [10.557, 1.457, 2.539], [1.883, 10.526, 9.414], [7.344, 1.365, 1.16], [1.339, 7.811, 9.616], [8.504, 5.156, 6.974], [6.57, 2.512, 4.489], [7.792, 5.917, 0.235], [4.316, 6.967, 2.807], [6.113, 5.957, 8.575], [7.068, 2.575, 7.433], [5.775, 8.686, 1.737], [5.901, 4.604, 6.501], [2.124, 8.255, 6.999], [8.693, 4.044, 9.411], [8.562, 7.934, 7.321], [4.972, 9.132, 4.616], [10.488, 8.199, 5.251], [5.405, 0.57, 5.814]], "Ti": [[5.309, 9.629, 9.354], [4.519, 9.886, 6.262], [9.307, 6.866, 5.922], [3.153, 1.254, 8.711], [7.99, 1.011, 7.746], [1.931, 4.837, 0.204], [8.747, 2.299, 2.485], [0.27, 0.398, 8.655], [8.826, 0.806, 10.726], [1.814, 6.737, 8.071], [2.192, 9.114, 10.592], [6.841, 0.808, 4.614]]}}, "run_times": ["melt and quench on the learned potential PET-MAD-S 1.6 (with VASP's single points, to correct its pressure), 6 runs (99 to 102 atoms): 5,190 to 16,256 s each on 4 vCPUs (AMD EPYC, Intel Xeon).", "r²SCAN+rVV10 relaxation in VASP, 6 runs (99 to 102 atoms): 669 to 2,518 s each on 16 vCPUs (AMD EPYC, Intel Xeon).", "r²SCAN response to a field in VASP, 4 runs (99 to 102 atoms): 2,612 to 5,583 s each on 16 vCPUs (AMD EPYC, Intel Xeon).", "r²SCAN+rVV10 force constants in VASP, 4 runs (99 to 102 atoms): 888 to 1,447 s each on 16 vCPUs (AMD EPYC, Intel Xeon).", "r²SCAN+rVV10 elastic constants in VASP, 6 runs (99 to 102 atoms): 1,276 to 2,136 s each on 16 vCPUs (AMD EPYC, Intel Xeon).", "HSE06 levels in VASP, 4 runs (99 to 102 atoms): 351 to 512 s each on 16 vCPUs (AMD EPYC, Intel Xeon).", "r²SCAN optical spectrum in VASP, 4 runs (99 to 102 atoms): 1,102 to 1,541 s each on 16 vCPUs (AMD EPYC, Intel Xeon).", "r²SCAN response to a field in VASP (again, by damped steps, as the Born charges had missed their sum rule), 2 runs (99 to 102 atoms): 5,124 to 5,906 s each on 16 vCPUs (AMD EPYC)."]}